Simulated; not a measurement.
{"material": "P4/mbm Nb₃B₂(111) on P4/mbm Nb₃Si₂(100)", "family": "joints between two conductors", "design": {"substrate": "Nb3Si2", "film": "Nb3B2", "fit": 1}, "method": "One abrupt interface between two stoichiometric slabs in vacuum, at 0 K, with the film strained to the substrate. Indices are on the axes of each space group's standard setting. Each crystal was relaxed beforehand in r²SCAN+rVV10 in VASP. The learned potential PET-MAD ranked its faces and endings, and with D3 chose the arrangement, and but for magnetic metals and some other magnets set the film's thinning and inner displacements and each slab's far face, which DFT holds as they are. r²SCAN+rVV10 in our DFT code (PAW, 480 eV, dipole correction) relaxed up to 6 Å on each side of the interface, and the same atoms of each slab alone, for up to three pairs of endings. The values are those of the pair with the highest work of separation less the cost of its two cuts, which is the potential's less what the bare slabs gain in DFT.", "check_against_measurements": {"summary": "The works were compared with published values for 30 pairs. The 6 pairs of solid elements, whose values rest on estimated surface energies, were 0.27 J/m² off (root mean square), but the 24 of a metal on a carbide, nitride or boride, mostly measured as liquid drops and then raised by 28% (the median by which the solid metals' calculated surface energies exceed their liquids' measured surface tensions), were 1.3 J/m² too high on average, and their differences hardly beat predicting none (1.15 against 1.26 J/m²). The work functions of 41 faces, nearly all of elements, were 0.31 eV off, and 0.11 eV too low on average. Works between other compounds, and the distance, are unchecked. About a fifth of the library was added after this comparison: most of its magnets, ordered alloys and semimetals, every crystal of over 24 atoms, and those with Pr, Nd or a noble gas.", "properties": {"work of separation": {"bar": "missed, with an error in a change of 1.18 J/m², against a bar of 0.45 and 1.44 for predicting no change", "least_change_taken_as_resolved": "1.45 J/m²"}, "contact potential": {"bar": "missed, with an error in a change of 0.41 eV, against a bar of 0.30 and 0.82 for predicting no change", "least_change_taken_as_resolved": "0.45 eV"}}}, "warnings": ["Nothing tests how far the two crystals would react in time, or whether this interface could be grown. Other faces, endings or oxygen contents can give very different values."], "substrate": {"formula": "Nb3Si2", "space_group": "P4/mbm", "lattice_lengths_A": [6.72, 6.72, 3.497], "face": "(100)", "cells_in_the_ending": 1, "outer_planes_before_relaxing": "Nb, NbSi at 1.0 Å, NbSi at 2.4 Å", "on_the_relaxed_bare_face": "each element's outermost atom lies at a depth of 0.0 Å for Nb and 0.5 Å for Si", "bare_work_function_eV": 3.41}, "film": {"formula": "Nb3B2", "space_group": "P4/mbm", "lattice_lengths_A": [6.195, 6.195, 3.289], "face": "(111)", "cells_in_the_ending": 1, "outer_planes_before_relaxing": "B₂, NbB at 0.5 Å, Nb₄ at 1.3 Å, NbB at 2.2 Å", "on_the_relaxed_bare_face": "each element's outermost atom lies at a depth of 0.0 Å for B and 0.3 Å for Nb", "note": "The lattice lengths are the unstrained crystal's, and the bare levels the strained film's.", "bare_work_function_eV": 4.85}, "fit": "2 cells of Nb₃B₂(111) on 4 of Nb₃Si₂(100), with [01-1] along [001], in 94.0 Å² and 180 atoms; the film is strained by +0.7% and −2.7% in the plane and +0.8% along its normal", "values": {"work_of_separation_J_per_m2": 4.38, "shortest_distance_across_A": 2.08, "contact_potential_eV": 1.44}, "standard_errors": {"work_of_separation_J_per_m2": 0.06, "contact_potential_eV": 0.47, "shortest_distance_across_A": 0.11}, "definitions": {"work_of_separation_J_per_m2": "The energy to part the interface into two relaxed slabs, with the film still strained.", "shortest_distance_across_A": "The shortest distance between an atom of the substrate and one of the film.", "contact_potential_eV": "The film's work function less the substrate's, on the bare faces that join.", "standard_errors": "Rough allowances for tied endings, a field in a slab, charge in r²SCAN's bands or a semimetal's gap on the k-mesh. They aren't statistical, and leave out the method's own error."}, "search": ["the learned potential PET-MAD, with D3's dispersion, relaxed 126 placings of 9 pairs of endings, and has a work of separation of 4.91 J/m² for this one", "Nb₃Si₂ ends, before relaxing and in one cell of its face, in Nb, NbSi at 1.0 Å, NbSi at 2.4 Å", "Nb₃B₂ ends, before relaxing and in one cell of its face, in B₂, NbB at 0.5 Å, Nb₄ at 1.3 Å, NbB at 2.2 Å"], "other_endings": ["in the same DFT with Nb₃B₂ ending in B, Nb₄ at 0.8 Å, NbB at 1.6 Å, B₂ at 2.1 Å, which ranks 0.03 J/m² behind: contact potential +0.73 eV and work of separation 4.51 J/m², with a bare work function of 4.14 eV for Nb₃B₂ and B–Nb nearest across (its joined cell's furthest atom, of Nb, moved 0.88 Å)", "in the same DFT with Nb₃Si₂ ending in NbSi, Nb at 1.2 Å, NbSi at 2.2 Å, which ranks 0.15 J/m² behind: contact potential +0.50 eV and work of separation 4.38 J/m², with a bare work function of 4.36 eV for Nb₃Si₂ and B–Si nearest across (its joined cell's furthest atom, of Si, moved 1.44 Å; less sure, for a rearranged joined cell)", "another pair of endings ties with the first, in this ranking or in the potential's alone, so its values could have come first"], "bonding": "shortest distance across 2.08 Å (B–Si, the film's atom first); contacts within 1.17 times their covalent radii and 0.7 Å of both atoms' shortest: B–Si 2.1 per nm² at 2.08–2.10 Å, B–Nb 13.8 per nm² at 2.28–2.90 Å, Nb–Si 4.3 per nm² at 2.48–2.81 Å, Nb–Nb 10.6 per nm² at 2.56–3.42 Å", "structure": {"cell_A": [[-6.995, 0.0, 0.0], [-3.497, -13.439, 0.0], [0.0, 0.0, 40.32]], "symbols": "Si Nb Nb Si Nb Si Nb Nb Si Nb Si Nb Nb Si Nb Si Nb Nb Si Nb Si Nb Nb Si Nb Si Nb Nb Si Nb Si Nb Nb Si Nb Si Nb Nb Si Nb Si Nb Nb Si Nb Si Nb Nb Si Nb Si Nb Nb Si Nb Si Nb Nb Si Nb Si Nb Nb Si Nb Si Nb Nb Si Nb Si Nb Nb Si Nb Si Nb Nb Si Nb Nb B Nb Nb Nb Nb B Nb B B Nb B Nb Nb Nb Nb B Nb B B Nb B Nb Nb Nb Nb B Nb B B Nb B Nb Nb Nb Nb B Nb B B Nb B Nb Nb Nb Nb B Nb B B Nb B Nb Nb Nb Nb B Nb B B Nb B Nb Nb Nb Nb B Nb B B Nb B Nb Nb Nb Nb B Nb B B Nb B Nb Nb Nb Nb B Nb B B Nb B Nb Nb Nb Nb B Nb B B", "substrate_atoms": 80, "positions_from_the_learned_potential_A": [[-6.99, -4.23, 7.13], [-5.24, -2.41, 7.69], [-5.25, -5.54, 8.58], [-6.99, -0.82, 8.7], [-6.99, -3.36, 9.69], [-7.0, -5.89, 10.5], [-5.25, -1.13, 10.86], [-5.25, -4.53, 11.89], [-6.99, -2.5, 12.17], [-6.99, -6.72, 13.02], [-6.99, -4.21, 13.88], [-5.25, -2.21, 14.18], [-5.27, -5.54, 15.23], [-6.95, -0.88, 15.53], [-7.0, -3.36, 16.44], [-7.05, -5.86, 17.28], [-5.2, -1.24, 17.58], [-5.29, -4.56, 18.63], [-7.05, -2.58, 19.15], [-7.15, -6.71, 19.76], [-3.5, -4.23, 7.13], [-1.75, -2.41, 7.69], [-1.75, -5.54, 8.58], [-3.5, -0.82, 8.7], [-3.5, -3.36, 9.69], [-3.5, -5.89, 10.5], [-1.75, -1.13, 10.86], [-1.75, -4.53, 11.89], [-3.5, -2.5, 12.17], [-3.5, -6.72, 13.02], [-3.5, -4.21, 13.88], [-1.75, -2.21, 14.18], [-1.76, -5.53, 15.24], [-3.49, -0.87, 15.55], [-3.49, -3.36, 16.47], [-3.52, -5.86, 17.18], [-1.67, -1.15, 17.47], [-1.85, -4.55, 18.7], [-3.26, -2.26, 19.1], [-3.79, -6.95, 19.5], [-6.99, -10.95, 7.13], [-5.24, -9.13, 7.69], [-5.25, -12.26, 8.58], [-6.99, -7.54, 8.7], [-6.99, -10.08, 9.69], [-7.0, -12.61, 10.5], [-5.25, -7.85, 10.86], [-5.25, -11.25, 11.89], [-6.99, -9.22, 12.17], [-3.5, 0.0, 13.02], [-6.99, -10.93, 13.88], [-5.25, -8.93, 14.18], [-5.25, -12.31, 15.21], [-7.04, -7.55, 15.5], [-6.99, -10.07, 16.4], [-6.98, -12.63, 17.28], [-5.33, -7.87, 17.39], [-5.21, -11.22, 18.43], [-6.94, -9.25, 19.15], [-6.83, -12.87, 20.04], [-3.5, -10.95, 7.13], [-8.74, -9.13, 7.69], [-8.74, -12.26, 8.58], [-3.5, -7.54, 8.7], [-3.5, -10.08, 9.69], [-3.5, -12.61, 10.5], [-8.74, -7.85, 10.86], [-8.74, -11.25, 11.89], [-3.5, -9.22, 12.17], [0.0, 0.0, 13.02], [-3.5, -10.93, 13.88], [-8.74, -8.93, 14.18], [-8.71, -12.31, 15.2], [-3.5, -7.55, 15.5], [-3.51, -10.1, 16.26], [-3.46, -12.6, 17.15], [-8.74, -7.87, 17.47], [-8.74, -11.14, 18.41], [-3.58, -9.29, 18.63], [-6.69, -0.01, 19.58], [-5.71, -13.12, 33.19], [-0.36, -1.1, 33.02], [-3.29, -12.25, 32.53], [-2.46, -2.22, 32.53], [-6.86, -3.36, 32.32], [-5.03, -1.01, 32.32], [-4.58, -3.23, 31.6], [-2.53, -4.8, 31.39], [-5.42, -12.18, 31.09], [-3.05, -0.19, 31.09], [-0.72, -0.82, 30.64], [-5.73, -2.35, 30.49], [-5.21, -0.05, 29.77], [-7.85, -3.42, 29.77], [-5.27, -4.62, 29.75], [-3.4, -2.22, 29.75], [-2.95, -4.48, 28.99], [-6.2, -12.74, 28.82], [-3.85, -13.4, 28.43], [-1.47, -1.39, 28.43], [-6.12, -2.05, 28.05], [-4.11, -3.58, 27.88], [-3.62, -1.29, 27.11], [-6.24, -4.64, 27.11], [-8.92, -12.57, 27.11], [-1.8, -3.44, 27.11], [-6.62, -12.42, 26.35], [-1.11, -0.52, 26.17], [-5.77, -1.19, 25.8], [-6.88, -2.62, 25.8], [-4.53, -3.27, 25.43], [-2.51, -4.81, 25.24], [-2.03, -2.51, 24.46], [-9.91, -12.59, 24.49], [-3.85, -0.35, 24.5], [-7.2, -4.67, 24.45], [-1.56, -0.23, 23.72], [-6.55, -1.77, 23.57], [-4.19, -2.39, 23.18], [-5.3, -3.83, 23.14], [-2.95, -4.43, 22.82], [-6.22, -12.75, 22.57], [-7.51, -3.89, 21.48], [-4.93, -0.36, 21.92], [-2.29, -1.53, 21.83], [-3.94, -12.56, 21.93], [-6.97, -1.58, 21.24], [-4.94, -2.85, 20.96], [-2.68, -3.53, 20.63], [-8.93, -11.84, 20.64], [-7.46, -6.4, 33.19], [-5.61, -7.82, 33.02], [-5.04, -5.53, 32.53], [-7.7, -8.94, 32.53], [-5.11, -10.08, 32.32], [-3.28, -7.73, 32.32], [-2.83, -9.95, 31.6], [-7.78, -11.52, 31.39], [-7.16, -5.46, 31.09], [-8.29, -6.91, 31.09], [-5.97, -7.54, 30.64], [-3.98, -9.07, 30.49], [-3.47, -6.77, 29.77], [-6.1, -10.14, 29.77], [-3.52, -11.34, 29.75], [-8.65, -8.94, 29.75], [-8.2, -11.2, 28.99], [-7.95, -6.02, 28.82], [-5.6, -6.68, 28.43], [-6.72, -8.11, 28.43], [-4.37, -8.77, 28.05], [-9.36, -10.3, 27.88], [-8.86, -8.01, 27.11], [-4.49, -11.36, 27.11], [-3.68, -5.85, 27.11], [-7.05, -10.16, 27.11], [-8.37, -5.71, 26.35], [-6.36, -7.24, 26.17], [-4.0, -7.9, 25.8], [-5.12, -9.33, 25.8], [-2.77, -9.98, 25.43], [-7.77, -11.52, 25.25], [-7.25, -9.24, 24.46], [-4.62, -5.86, 24.47], [-2.05, -7.06, 24.46], [-5.47, -11.39, 24.46], [-6.7, -6.94, 23.7], [-4.73, -8.47, 23.55], [-2.39, -9.12, 23.18], [-3.55, -10.53, 23.17], [-8.17, -11.24, 22.81], [-7.78, -6.07, 22.54], [-5.65, -10.48, 21.63], [-2.87, -7.01, 21.84], [-7.41, -8.39, 21.88], [-5.51, -5.88, 21.83], [-5.01, -8.11, 21.22], [-3.06, -9.71, 21.0], [-7.79, -10.57, 20.54], [-3.67, -4.9, 20.52]], "relaxed_positions_A": [[-6.99, -4.23, 7.13], [-5.24, -2.41, 7.69], [-5.25, -5.54, 8.58], [-6.99, -0.82, 8.7], [-6.99, -3.36, 9.69], [-7.0, -5.89, 10.5], [-5.25, -1.13, 10.86], [-5.25, -4.53, 11.89], [-6.99, -2.5, 12.17], [-6.99, -6.72, 13.02], [-6.99, -4.21, 13.88], [-5.25, -2.21, 14.18], [-5.27, -5.55, 15.23], [-6.97, -0.88, 15.53], [-7.0, -3.36, 16.45], [-7.05, -5.87, 17.3], [-5.21, -1.23, 17.56], [-5.29, -4.56, 18.68], [-7.04, -2.59, 19.18], [-7.15, -6.68, 19.84], [-3.5, -4.23, 7.13], [-1.75, -2.41, 7.69], [-1.75, -5.54, 8.58], [-3.5, -0.82, 8.7], [-3.5, -3.36, 9.69], [-3.5, -5.89, 10.5], [-1.75, -1.13, 10.86], [-1.75, -4.53, 11.89], [-3.5, -2.5, 12.17], [-3.5, -6.72, 13.02], [-3.5, -4.21, 13.88], [-1.75, -2.21, 14.18], [-1.76, -5.55, 15.24], [-3.49, -0.88, 15.55], [-3.49, -3.37, 16.49], [-3.54, -5.87, 17.21], [-1.69, -1.17, 17.47], [-1.88, -4.57, 18.72], [-3.26, -2.22, 19.17], [-3.84, -6.95, 19.55], [-6.99, -10.95, 7.13], [-5.24, -9.13, 7.69], [-5.25, -12.26, 8.58], [-6.99, -7.54, 8.7], [-6.99, -10.08, 9.69], [-7.0, -12.61, 10.5], [-5.25, -7.85, 10.86], [-5.25, -11.25, 11.89], [-6.99, -9.22, 12.17], [-3.5, 0.0, 13.02], [-6.99, -10.93, 13.88], [-5.25, -8.93, 14.18], [-5.25, -12.32, 15.2], [-7.04, -7.56, 15.51], [-7.01, -10.09, 16.42], [-6.99, -12.65, 17.29], [-5.33, -7.89, 17.39], [-5.23, -11.22, 18.42], [-6.95, -9.21, 19.21], [-6.78, -12.84, 20.12], [-3.5, -10.95, 7.13], [-8.74, -9.13, 7.69], [-8.74, -12.26, 8.58], [-3.5, -7.54, 8.7], [-3.5, -10.08, 9.69], [-3.5, -12.61, 10.5], [-8.74, -7.85, 10.86], [-8.74, -11.25, 11.89], [-3.5, -9.22, 12.17], [0.0, 0.0, 13.02], [-3.5, -10.93, 13.88], [-8.74, -8.93, 14.18], [-8.72, -12.32, 15.2], [-3.5, -7.56, 15.51], [-3.52, -10.1, 16.3], [-3.47, -12.6, 17.18], [-8.76, -7.87, 17.49], [-8.73, -11.15, 18.44], [-3.59, -9.3, 18.68], [-6.71, -0.02, 19.61], [-5.65, -13.15, 33.25], [-0.3, -1.14, 33.08], [-3.23, -12.28, 32.6], [-2.4, -2.26, 32.6], [-6.8, -3.4, 32.39], [-4.97, -1.05, 32.39], [-4.52, -3.27, 31.67], [-2.47, -4.84, 31.46], [-5.35, -12.22, 31.16], [-2.99, -0.23, 31.16], [-0.66, -0.86, 30.71], [-5.66, -2.39, 30.56], [-5.15, -0.09, 29.84], [-7.78, -3.46, 29.84], [-5.21, -4.66, 29.82], [-3.34, -2.26, 29.82], [-2.89, -4.52, 29.06], [-6.14, -12.78, 28.88], [-3.79, -13.43, 28.5], [-1.41, -1.43, 28.5], [-6.06, -2.09, 28.12], [-4.05, -3.62, 27.95], [-3.55, -1.33, 27.18], [-6.18, -4.68, 27.18], [-8.86, -12.61, 27.18], [-1.74, -3.48, 27.18], [-6.55, -12.46, 26.42], [-1.05, -0.56, 26.24], [-5.72, -1.22, 25.86], [-6.83, -2.66, 25.86], [-4.48, -3.3, 25.49], [-2.47, -4.84, 25.3], [-2.0, -2.53, 24.53], [-9.86, -12.61, 24.56], [-3.81, -0.38, 24.56], [-7.16, -4.7, 24.5], [-1.52, -0.25, 23.77], [-6.52, -1.8, 23.61], [-4.17, -2.41, 23.23], [-5.28, -3.85, 23.19], [-2.89, -4.46, 22.88], [-6.2, -12.77, 22.62], [-7.48, -3.91, 21.55], [-4.9, -0.37, 21.98], [-2.27, -1.55, 21.88], [-3.91, -12.57, 22.01], [-6.95, -1.56, 21.28], [-4.95, -2.88, 21.03], [-2.66, -3.53, 20.67], [-8.93, -11.86, 20.68], [-7.4, -6.44, 33.25], [-5.55, -7.86, 33.08], [-4.98, -5.56, 32.6], [-7.64, -8.98, 32.6], [-5.05, -10.12, 32.39], [-3.22, -7.77, 32.39], [-2.77, -9.99, 31.67], [-7.72, -11.56, 31.46], [-7.1, -5.5, 31.16], [-8.23, -6.95, 31.16], [-5.91, -7.58, 30.71], [-3.91, -9.11, 30.56], [-3.4, -6.81, 29.84], [-6.03, -10.18, 29.84], [-3.46, -11.38, 29.82], [-8.59, -8.98, 29.82], [-8.14, -11.24, 29.06], [-7.89, -6.06, 28.88], [-5.54, -6.71, 28.5], [-6.66, -8.15, 28.5], [-4.31, -8.81, 28.12], [-9.3, -10.34, 27.95], [-8.8, -8.04, 27.18], [-4.43, -11.4, 27.18], [-3.61, -5.89, 27.18], [-6.99, -10.2, 27.18], [-8.3, -5.74, 26.42], [-6.3, -7.28, 26.24], [-3.95, -7.93, 25.86], [-5.07, -9.36, 25.86], [-2.72, -10.02, 25.49], [-7.73, -11.56, 25.31], [-7.2, -9.26, 24.53], [-4.58, -5.88, 24.54], [-2.01, -7.09, 24.52], [-5.43, -11.41, 24.53], [-6.66, -6.96, 23.76], [-4.69, -8.48, 23.61], [-2.36, -9.13, 23.23], [-3.51, -10.55, 23.23], [-8.12, -11.26, 22.86], [-7.77, -6.08, 22.6], [-5.63, -10.49, 21.74], [-2.87, -7.02, 21.92], [-7.39, -8.4, 21.92], [-5.49, -5.88, 21.9], [-4.99, -8.12, 21.28], [-3.03, -9.75, 21.04], [-7.77, -10.58, 20.58], [-3.64, -4.92, 20.56]], "largest_force_eV_per_A": 0.046}, "run_times": ["structure search with the learned potential PET-MAD and D3 (180 atoms): 1,014 s on 16 vCPUs (AMD EPYC).", "r²SCAN+rVV10 relaxation of a slab in our DFT code, 7 runs (80 to 180 atoms): 117 to 1,048 s each on 16 vCPUs (AMD EPYC, Intel Xeon).", "r²SCAN+rVV10 single point of a slab in our DFT code, 3 runs (180 atoms): 257 to 580 s each on 60 vCPUs (Intel Xeon).", "r²SCAN+rVV10 single point of a slab in our DFT code, 4 runs (80 to 100 atoms): 95 to 242 s each on 16 vCPUs (AMD EPYC, Intel Xeon)."]}